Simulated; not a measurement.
{"material": "amorphous C₅₆H₃₃B₁₁ at 2.242 g/cm³", "nominal_atomic_percent": {"B": 11.0, "C": 56.0, "H": 33.0}, "how_its_cells_were_made": "Learned potentials (NEPs) cooled 6 melts of about 127 atoms (starting temperature 4000 K) at 8.8 to 35 K/ps, at the stated density. Of several coolings of each, the amorphous one of lowest energy was annealed by the learned potential PET-MAD. The amorphous ones were 6 from NEP89. VASP, in r²SCAN+rVV10 without spin, then relaxed each glass's atoms at 0 K. Springs hindered gas molecules from forming while it was hot. The density is an input. So fast a quench leaves far more dangling bonds than a real film has, and the composition may really crystallise or unmix.", "cell": "Number 2 of 6. One cell's values scatter about the glass's.", "atoms_in_the_cell": {"B": 14, "C": 71, "H": 42}, "structure": {"method": "A learned potential's quench, last relaxed in r²SCAN+rVV10 by our DFT code.", "cubic_cell_side_angstrom": 9.186, "positions_angstrom": {"B": [[4.87, 7.09, 0.44], [3.48, 0.76, 2.73], [4.22, 1.3, 6.86], [2.69, 8.8, 8.14], [6.06, 8.48, 6.51], [1.21, 5.34, 8.1], [5.6, 8.64, 0.22], [0.15, 0.84, 1.61], [3.72, 4.86, 6.54], [3.05, 6.76, 3.25], [1.68, 5.23, 3.41], [7.21, 4.12, 2.76], [6.49, 3.21, 7.23], [2.26, 3.96, 6.09]], "C": [[7.54, 3.03, 3.76], [4.53, 0.06, 3.68], [7.06, 9.18, 0.03], [3.33, 0.64, 5.67], [8.95, 5.01, 8.37], [5.89, 0.75, 8.63], [3.92, 8.57, 4.94], [6.64, 6.55, 2.36], [2.43, 7.53, 2.06], [7.46, 7.98, 6.94], [8.87, 3.67, 8.16], [5.22, 4.46, 8.71], [7.36, 1.73, 3.42], [0.59, 7.77, 0.52], [2.04, 4.05, 8.49], [2.6, 0.54, 6.91], [7.8, 3.53, 5.14], [1.58, 2.52, 2.9], [7.97, 7.26, 4.74], [5.87, 4.81, 0.72], [1.31, 7.0, 1.51], [2.52, 0.21, 0.41], [6.47, 2.49, 1.17], [3.14, 8.78, 1.62], [2.89, 7.28, 7.8], [2.9, 3.6, 7.39], [7.94, 2.7, 7.48], [5.63, 0.67, 7.16], [8.71, 7.41, 8.95], [3.89, 2.57, 7.71], [4.07, 5.57, 3.15], [2.29, 3.74, 3.47], [2.03, 6.19, 4.69], [5.05, 7.75, 5.57], [2.14, 1.35, 3.58], [1.36, 7.53, 4.89], [7.91, 5.93, 4.32], [1.71, 6.47, 7.12], [5.58, 2.06, 0.11], [6.9, 1.42, 2.06], [3.75, 6.43, 8.72], [6.55, 7.86, 2.92], [6.46, 3.86, 5.82], [8.43, 7.49, 6.11], [3.54, 4.21, 2.67], [5.28, 3.27, 5.17], [2.29, 5.54, 6.01], [1.04, 9.19, 0.39], [0.57, 2.32, 2.04], [2.8, 1.72, 4.74], [5.84, 6.13, 1.2], [7.48, 0.62, 4.46], [7.78, 0.47, 1.27], [0.95, 5.66, 2.07], [5.27, 3.09, 8.25], [8.64, 1.09, 5.39], [0.77, 7.51, 6.32], [8.07, 6.08, 8.83], [8.58, 4.84, 5.08], [5.29, 8.46, 2.65], [4.57, 5.45, 7.81], [7.3, 5.58, 3.13], [6.57, 3.8, 1.46], [7.97, 8.47, 8.24], [8.53, 2.51, 6.02], [0.95, 3.01, 8.5], [2.78, 7.65, 4.5], [2.85, 3.19, 4.81], [7.4, 8.3, 4.0], [4.59, 8.33, 1.44], [4.1, 3.85, 5.37]], "H": [[2.57, 4.08, 0.26], [1.6, 0.41, 3.56], [4.34, 3.48, 2.78], [3.97, 1.69, 2.16], [0.34, 4.58, 4.59], [9.06, 5.6, 2.27], [0.84, 2.49, 0.26], [0.37, 0.11, 2.57], [0.34, 1.1, 4.78], [3.13, 5.84, 0.2], [4.65, 6.92, 6.14], [1.09, 4.88, 1.33], [0.66, 0.48, 8.69], [5.54, 7.2, 4.78], [8.01, 1.78, 8.06], [4.65, 1.93, 0.7], [3.48, 2.17, 8.64], [8.67, 0.06, 7.91], [2.69, 1.28, 0.43], [5.95, 0.9, 2.21], [8.82, 0.4, 6.19], [5.42, 6.04, 7.43], [5.5, 7.66, 8.59], [0.4, 2.83, 6.06], [1.14, 2.22, 7.79], [6.58, 0.75, 5.06], [0.67, 7.82, 4.11], [7.12, 6.17, 8.31], [1.9, 1.36, 7.0], [3.3, 4.27, 1.61], [6.32, 1.4, 6.66], [7.82, 8.73, 1.84], [5.39, 2.44, 4.5], [0.94, 8.46, 6.83], [3.53, 7.5, 6.96], [4.67, 5.44, 4.04], [8.82, 5.16, 6.08], [4.73, 5.86, 2.34], [0.04, 3.2, 1.68], [5.2, 0.78, 4.13], [6.31, 4.94, 5.86], [7.87, 5.74, 0.66]]}}, "density": {"method": "It's an input.", "g_per_cm3": 2.24}, "pressure": {"method": "The static pressure at that density, in r²SCAN+rVV10 by our DFT code.", "known_error": "It was within 1.5 GPa of VASP's in 19 films. It depends on the quench, and isn't a prediction of a deposited film's stress.", "caution": "Some of these results are doubtful; see the notes after them.", "gpa": 12.0, "notes_on_the_results": {"caution": ["At this density the quenched network is strongly compressed, so the values below aren't those of a film that is free of stress."]}}, "thermal_conductivity": {"method": "Calculated by the harmonic theory of Allen and Feldman, in r²SCAN+rVV10 without spin, by our plane-wave PAW DFT code. That relaxed the cell's atoms again at its volume, to 0.003 eV/Å, and found its force constants by perturbation theory, at 500 eV and the k-point (¼, ¼, ¼). They were interpolated to 4×4×4 wavevectors. The long-ranged forces of the Born charges are left out in this cell, where the filled and empty levels at that k-point, which may be a defect's, lie within 0.5 eV, and the levels there are smeared by 0.05 eV. A mode's diffusivity sums its couplings to the others by the heat flux, and we gave that sum's delta function a Gaussian's standard deviation of 2.6 meV, which is four spacings of the lower half of the modes. The modes have Bose–Einstein statistics, and the structure is frozen at every temperature. Anharmonicity, the long free paths of sound waves, any electrons' heat and a film's interfaces are left out.", "known_error": "It failed its check, and can read far too low. For 17 films of silicon nitride, silicon and carbon at room temperature, it gave a median 0.7 of the measured value, and 0.4 to 1.0 for eight in ten. It told them apart no better than one constant does. Hydrogenated silicon came out at a third of the measured value, and a bulk diamond-like carbon at under a tenth. Three carbon films read 0.8 to 1.5 at room temperature, and 0.4 to 0.9 at 100 K.", "cautions": ["Some of these results are doubtful; see the notes after them."], "at_300_k_w_per_m_k": 1.5, "along_x_y_and_z_at_300_k_w_per_m_k": [1.22, 1.68, 1.59], "by_temperature_w_per_m_k": {"100 K": 0.429, "150 K": 0.743, "200 K": 1.03, "250 K": 1.29, "300 K": 1.5, "400 K": 1.82, "500 K": 2.03, "600 K": 2.17}, "notes_on_the_results": {"cautions": ["In this cell, halving or doubling the Gaussian changes the value at 100 K by 23%."]}}, "run_times": ["r²SCAN+rVV10 relaxation, perturbation theory and Allen–Feldman sums in our DFT code (127 atoms): 445 s on 16 vCPUs (AMD EPYC)."]}